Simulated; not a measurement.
{"formula": "C4H6AgN3", "space_group": "I-42d", "property": "band gap under pressure", "method": {"name": "r²SCAN+rVV10, from cells of slightly less and more volume with the shape and atoms relaxed, at 0 K", "program": "dft", "known_error": "In our tests of r²SCAN on nine mostly stiff crystals without moments, the gap's dE/d ln V was on average 1.0 eV from the measured one and its dE/dP 7 meV per GPa, though a soft crystal's error per GPa can be many times that."}, "notes": ["The remaining notes are on the crystal's structure and ground state.", "The gap in r²SCAN+rVV10 is typically 20 to 30% too narrow, by our tests."], "caution": "Some of these results are doubtful; see the notes after them.", "structure": {"cell": {"a": 14.864, "c": 4.901}, "sites": [["Ag", "8d", 0.1836, 0.25, 0.125], ["C", "16e", 0.0027, 0.639, 0.5018], ["C", "16e", 0.0325, 0.7025, 0.2869], ["N", "8d", 0.0233, 0.25, 0.125], ["N", "16e", 0.1183, 0.7194, 0.2301], ["H", "16e", 0.0483, 0.17, 0.6186], ["H", "16e", 0.0278, 0.0789, 0.8372], ["H", "16e", 0.0597, 0.619, 0.6281]], "relaxed_in": "r²SCAN+rVV10", "starting_structure": "a measured one from the Crystallography Open Database"}, "values": {"gap_slope_with_pressure_meV_per_GPa": -190, "gap_slope_with_log_volume_eV": 3.65, "least_direct_gap_slope_with_log_volume_eV": 1.62, "hydrostatic_bulk_modulus_GPa": 19.2}, "ground_state": {"method": "r²SCAN+rVV10", "program": "dft", "energy_above_hull_meV_per_atom": 179, "band_gap_eV": 3.14, "magnetic_order": "none"}, "notes_on_the_results": {"notes": ["With 2% less and more volume (steps of 0.02 in ln V), and the shape and atoms relaxed, the pressure changes by +0.41 and −0.35 GPa, which is a bulk modulus of 19.2 GPa. Each 1% of volume changes a by 0.10% and c by 0.80%.", "The r²SCAN+rVV10 gap changes by −74 meV when squeezed and by +72 meV when stretched, so dE/d ln V is 3.65 eV and dE/dP is −190.2 meV per GPa.", "The least direct gap changes by −33 meV when squeezed and by +32 meV when stretched, so its dE/d ln V is 1.62 eV and its dE/dP is −84.4 meV per GPa.", "Its elastic constants didn't settle whether the structure is mechanically stable, and these results are for it with its symmetry kept.", "The remaining notes are on the crystal's structure and ground state.", "Its volume ends 7% smaller than in the measured structure from which it began.", "Learned potentials relaxed some other structures of this formula and put them higher, and DFT didn't calculate them, so one may still be lower."]}, "run_times": {"this_property": ["r²SCAN+rVV10 relaxation in a fixed cell, 7 runs (56 atoms, 81 k-points): from 19 s (3 steps) to 63 s (9 steps) on 16 vCPUs (AMD EPYC), summing to 4.7 min.", "r²SCAN+rVV10 single point with band energies, 3 runs (56 atoms, 24 k-points, bands at 17 k-points): 14 to 18 s each on 16 vCPUs (AMD EPYC), summing to 48 s.", "Together these used 88 vCPU-minutes."]}}